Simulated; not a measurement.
{"formula": "Rb3Pb2NiF9", "space_group": "P-3m1", "property": "effective masses", "method": {"name": "r²SCAN+U without spin–orbit coupling or phonons, as the bare bands' conductivity masses, averaged over each edge's carriers at 300 K", "program": "The DFT code and BoltzTraP2 26.3.1", "known_error": "We have no test on magnets, whose masses depend strongly on the functional and the U."}, "notes": ["A carrier's mass is the harmonic mean over directions.", "The distance to the next band is the least at one k-point, among the states within 0.1 eV of the edge.", "The masses are averaged over magnetic domains.", "Spin–orbit coupling on its heavy atoms can change the masses markedly.", "The moments are held in their order, which a real crystal may have lost at 300 K. Another order, even of nearly the same energy, can halve or double a heavy mass.", "These masses can depend strongly on the U, and with the same U two codes differed by a quarter in one of our tests. Real carriers in such a crystal may hop as small polarons, which are left out.", "The remaining notes are on the crystal's structure and ground state.", "In our tests on five chlorides and bromides, the gap in r²SCAN with a U was up to 1.5 eV too narrow. We have tested no fluoride, whose gap may be several eV too narrow.", "With spin–orbit coupling a gap in r²SCAN+U is usually too narrow, so it needn't be nearer the real one than the gap without.", "r²SCAN+U can choose the wrong magnetic order, or give one to a crystal that really has none."], "caution": "The crystal's structure or ground state is in some doubt; see the notes after the results.", "structure": {"cell": {"a": 6.408, "c": 7.836}, "sites": [["Rb", "1a", 0, 0, 0], ["Rb", "2d", "1/3", "2/3", 0.3377], ["Pb", "2d", "1/3", "2/3", 0.8101], ["Ni", "1b", 0, 0, 0.5], ["F", "3e", 0.5, 0, 0], ["F", "6i", 0.1478, 0.8522, 0.6488]], "relaxed_in": "r²SCAN+U (U = 2.4 eV on Ni)", "starting_structure": "a calculated one from the Alexandria database"}, "values": {"electron_mass_mₑ": 1.7, "electron_masses_by_direction_mₑ": {"in the ab plane": 1.7, "along c": 1.6}, "electron_density_of_states_mass_mₑ": 2.3, "effective_density_of_conduction_states_at_300_K_per_cm3": 9e+19, "distance_to_the_next_conduction_band_of_its_spin_eV": 0.0, "hole_mass_mₑ": 0.88, "hole_masses_by_direction_mₑ": {"in the ab plane": 0.91, "along c": 0.83}, "hole_density_of_states_mass_mₑ": 0.87, "effective_density_of_valence_states_at_300_K_per_cm3": 2e+19, "distance_to_the_next_valence_band_of_its_spin_eV": 0.3}, "ground_state": {"method": "r²SCAN+U", "program": "dft", "energy_above_hull_meV_per_atom": 42, "magnetic_order": "antiferromagnetic"}, "notes_on_the_results": {"notes": ["The magnetic cell is twice as large as the crystal's primitive cell. That folds the bands, so the next band can be the same one, brought from another wavevector.", "The remaining notes are on the crystal's structure and ground state.", "The ground state's band edges weren't searched for again with spin–orbit coupling, so its gap with that may be too wide."]}, "run_times": {"this_property": ["r²SCAN+U single point with band energies, 6 runs (30 atoms, 72 k-points, spin-polarised): from 58 s (bands at 33 k-points) to 4.0 min (bands at 259 k-points) on 16 vCPUs, summing to 12 min.", "BoltzTraP2, band interpolation and Boltzmann transport (30 atoms, 14 bands, 499 irreducible k-points): 15 s on 4 vCPUs (AMD EPYC).", "Together these used 3.3 vCPU-hours."]}}